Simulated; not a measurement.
{"molecule": "SbCl2(OEt)", "what": "The cross section and rate for the ionisation of dichloro(ethoxo)antimony by electrons, with its polarisability, in the gas", "formula": "C2H5Cl2OSb", "ligands": {"OEt": "ethoxo"}, "about": "Each species is calculated as one molecule in vacuum, in its lowest form found. Molecules are chosen to fill series, and some have never been made.", "series": ["The ions of MCl2(OEt), in the gas", "The ions of SbCl2X, in the gas", "The ions of SbCl₃₋ₙ(OEt)ₙ, in the gas"], "method": {"structure": "The lowest form found of the neutral, a singlet, from starts that the learned potential OrbMol-v2 proposed. It was relaxed in ωB97X-D3(BJ), in PySCF.", "cross_section": "The binary-encounter-Bethe (BEB) model of Kim and Rudd (Phys. Rev. A 50, 3954), a formula with no fitted constant, on the binding and kinetic energies of Hartree–Fock orbitals from PySCF 2.15.1. Those are in def2-TZVP. The level with the largest share (90%) of the orbital that ωB97X-D3(BJ)'s ion lacks is moved to ωB97M-V's vertical ionisation energy, as is any that lies above that, and the others keep Hartree–Fock's energies, which are often too deep. The rates depend strongly on those levels, so they're rougher than the peak. It's the total over all the ions that a collision gives, but leaves out excitation followed by autoionisation. Orbitals of like energies are listed together. Atoms beyond Ne have that basis uncontracted, and SBKJC core potentials, after Huo and Kim (Chem. Phys. Lett. 319, 576). Ionisation from those cores is left out.", "on_G₀W₀'s_levels": "The same sum, on ωB97X-D3(BJ)'s orbitals in that basis, with their binding energies from PySCF's G₀W₀ (density-fitted, by analytic continuation), and with no level moved. Each estimates a band of the photoelectron spectrum, without spin–orbit coupling, though beyond about 20 eV a real band often breaks up into satellites. Levels that DFT puts deeper than 40 eV only keep DFT's energies, and are marked so. A level's make-up is Löwdin's, in the free atoms' orbitals.", "dipole_and_polarisability": "ωB97M-V without its VV10 term, in PySCF, with all electrons in x2c-TZVPPall and diffuse functions. The polarisability is the electronic part alone, from the dipole in small static fields."}, "checks_against_measurements": ["On 13 measured peak cross sections of main-group molecules (etchants, CO2 and halides of Si, Ga, Ge and Sn), BEB on Hartree–Fock's levels is off by a mean of 1.54 Å² (20.6%), and it misses the limits that were set beforehand (20% in values, 50% in their differences, and 85% of those with the right sign). Its mean signed error is -9.8%, and its largest is 3.71 Å². Its differences between related molecules are 38% off, and 10 of the 11 that are clearly not zero have the right sign. On those 13, BEB on G₀W₀'s levels is off by 22.7%, and misses the limits too. On 7 more (alcohols, oxides of nitrogen and C2H2), which are too few to judge, the two are off by 12.5% and 20.6%, or 16.1% and 19.5% with a rough value for SiMe4.", "The rates, and the cross sections away from the peak, aren't checked.", "On 240 measured photoelectron bands up to 20 eV, of 50 small closed-shell molecules with no metal (matched in order), G₀W₀ is off by a mean of 0.24 eV (1.6%) and at most 1.0 eV, which passes the limit of 3% that was set beforehand. On 58 measured first bands of closed shells, many with heavy atoms, G₀W₀ is off by a mean of 0.15 eV (1.3%) and at most 0.5 eV, which passes the limit of 3% that was set beforehand. Radicals' aren't checked.", "On 16 measured polarisabilities (of hydrides, halides, three metallocenes and OsO4), ωB97M-V is off by a mean of 0.31 Å³ (3.6%), which passes the limit of 6% that was set beforehand, as do its trends. It had no case like this one, so this counts as unchecked."], "vertical_ionisation_energy_eV": {"ωB97M-V": 10.46, "PBE0-D3(BJ)": 10.17, "r²SCAN-D4": 9.93, "B2GP-PLYP-D3(BJ)": 10.38, "CCSD(T)": 10.43}, "Hartree–Fock_orbitals_[binding_eV,kinetic_eV,electrons]": [[10.9, 21.6, 2, "moved to the ionisation energy"], [12.3, 31.2, 2], [12.5, 38.9, 4], [12.7, 25.6, 2], [13.2, 29.3, 2], [13.6, 22.4, 2], [14.2, 25.8, 2], [14.6, 29.6, 2], [15.0, 29.8, 2], [16.0, 41.4, 2], [17.0, 31.0, 2], [17.9, 30.6, 2], [20.2, 26.3, 2], [23.0, 37.8, 2], [27.6, 38.9, 2], [29.3, 14.6, 2], [29.9, 13.7, 2], [36.7, 67.9, 2], [306.1, 435.9, 4], [559.7, 794.5, 2]], "BEB_cross_section_Å²": {"12 eV": 0.229, "15 eV": 1.74, "20 eV": 5.49, "30 eV": 10.9, "50 eV": 15.4, "70 eV": 16.3, "100 eV": 15.9, "200 eV": 12.5, "500 eV": 7.28, "1000 eV": 4.39}, "its_peak": {"eV": 74, "Å²": 16.3}, "BEB_rate_coefficient_for_Maxwellian_electrons_m³_per_s": {"kT = 2 eV": {"value": 2.5e-16, "with_the_methods'_highest_and_lowest_ionisation_energies": [2.5e-16, 2.9e-16]}, "kT = 3 eV": {"value": 2.5e-15, "with_the_methods'_highest_and_lowest_ionisation_energies": [2.5e-15, 2.7e-15]}, "kT = 5 eV": {"value": 1.9e-14, "with_the_methods'_highest_and_lowest_ionisation_energies": [1.9e-14, 2e-14]}, "kT = 10 eV": {"value": 1.1e-13, "with_the_methods'_highest_and_lowest_ionisation_energies": [1.1e-13, 1.1e-13]}}, "on_G₀W₀'s_levels": {"G₀W₀_levels_[binding_eV,kinetic_eV,electrons,make-up]": [[10.6, 24.2, 2, "46% Cl 3p, 24% Sb 5p"], [11.0, 49.8, 2, "58% O 2p"], [11.5, 25.1, 2, "96% Cl 3p"], [11.5, 46.2, 2, "45% O 2p, 30% Cl 3p"], [11.8, 24.7, 2, "95% Cl 3p"], [12.3, 27.2, 2, "66% Cl 3p"], [12.6, 22.4, 2, "77% Cl 3p"], [13.4, 29.1, 2, "35% C 2p, 27% H 1s"], [13.9, 24.7, 2, "52% Cl 3p"], [13.9, 29.8, 2, "46% C 2p, 34% H 1s"], [14.6, 39.8, 2, "47% C 2p, 32% O 2p"], [15.8, 32.8, 2, "24% C 2p, 24% O 2p"], [16.4, 28.9, 2, "55% C 2p, 23% H 1s"], [18.5, 25.9, 2, "31% Sb 5s"], [20.6, 37.5, 2, "30% C 2s, 27% H 1s"], [24.3, 40.0, 2, "50% C 2s, 25% H 1s"], [24.7, 14.7, 2, "91% Cl 3s"], [25.4, 14.0, 2, "79% Cl 3s"], [30.9, 67.2, 2, "65% O 2s"], [280.2, 435.5, 4, "99% C 1s", "DFT's"], [523.3, 793.9, 2, "100% O 1s", "DFT's"]], "BEB_cross_section_Å²": {"12 eV": 0.377, "15 eV": 2.61, "20 eV": 6.97, "30 eV": 13.0, "50 eV": 17.7, "70 eV": 18.6, "100 eV": 17.9, "200 eV": 13.9, "500 eV": 8.03, "1000 eV": 4.83}, "its_peak": {"eV": 70, "Å²": 18.6}, "BEB_rate_coefficient_for_Maxwellian_electrons_m³_per_s": {"kT = 2 eV": 3.6e-16, "kT = 3 eV": 3.4e-15, "kT = 5 eV": 2.4e-14, "kT = 10 eV": 1.3e-13}, "agreement": "Its first level, at 10.63 eV, is 1% above ωB97M-V's vertical ionisation energy without its spin–orbit shift. Its peak is 14% above that on Hartree–Fock's levels, and its rate at kT = 3 eV is 36% above theirs."}, "in_ωB97M-V": {"dipole_moment_D": 1.61, "mean_polarisability_Å³": 14.5}, "atoms_in_ωB97X-D3(BJ)_Å": "Sb 0.000 0.000 0.000; Cl 1.552 -1.346 -1.116; Cl -0.894 0.976 -1.926; C -2.862 -3.134 -0.167; C -1.864 -2.168 -0.772; O -1.353 -1.331 0.271; H -2.382 -3.754 0.593; H -3.267 -3.786 -0.945; H -3.688 -2.591 0.297; H -2.339 -1.544 -1.535; H -1.037 -2.709 -1.244", "run_times": ["ωB97X-D3(BJ) relaxations of a neutral species, with its vibrations, and its single points in four functionals and with spin–orbit coupling, and its ions at that structure, its Hartree–Fock orbitals and its dipole in small fields, in PySCF (11 atoms): 823 s on 8 vCPUs (AMD EPYC).", "ωB97X-D3(BJ) single points of a neutral and its cation, with the neutral's Hartree–Fock orbitals and G0W0 levels, in PySCF (11 atoms): 132 s on 4 vCPUs (AMD EPYC)."]}